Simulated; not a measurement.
{"formula": "BaGa2As2O7", "space_group": "R32", "property": "piezoelectric response", "method": {"name": "r²SCAN, from the Berry phases and stresses of strained cells, the Born charges and the vibrations at Γ, at 0 K", "program": "dft", "known_error": "In our tests of r²SCAN on three crystals like wurtzite, d₃₃ was 2 to 20% from the measured one, and a soft crystal's coefficients, or those whose electrons' and atoms' parts largely cancel, can be much further off."}, "notes": ["The coefficients are the independent ones of one domain, in Voigt's notation, with x along a and y in the plane of a and b. e is for a held strain, and d for a free crystal. Both change sign in the inverted crystal.", "The remaining notes are on the crystal's structure and ground state.", "The gap in r²SCAN is typically 20 to 30% too narrow, by our tests."], "values": {"largest_longitudinal_e_C_per_m2": 0.22, "largest_longitudinal_d_pC_per_N": 3.6, "largest_shear_d_pC_per_N": 7.2, "size_of_hydrostatic_d_pC_per_N": 0.0, "largest_longitudinal_g_mV_m_per_N": 33.4, "largest_thickness_coupling_k2_percent": 0.4, "largest_shear_thickness_coupling_k2_percent": 1.5, "largest_clamped_film_e31f_C_per_m2": 0.34, "largest_harvesting_figure_GPa": 1.1, "e_C_per_m2": {"e11": -0.22, "e14": -0.05}, "d_pC_per_N": {"d11": -3.6, "d14": -0.6}, "elastic_constants_GPa": {"C11": 124, "C12": 64.2, "C13": 39.2, "C33": 83.9, "C44": 11.6, "C14": 5.6}}, "structure": {"cell": {"a": 5.357, "c": 25.048}, "sites": [["Ba", "3a", 0, 0, 0], ["Ga", "6c", 0, 0, 0.4296], ["As", "6c", 0, 0, 0.2302], ["O", "3b", 0, 0, 0.5], ["O", "18f", 0.019, 0.5953, 0.9336]], "relaxed_in": "r²SCAN", "starting_structure": "a calculated one, made by putting other elements into a structure from the Materials Project or the Crystallography Open Database and relaxing it with the learned potential PET-OMat"}, "ground_state": {"method": "r²SCAN", "program": "dft", "energy_above_hull_meV_per_atom": 0, "magnetic_order": "none"}, "notes_on_the_results": {"notes": ["The longitudinal e is largest in size along a, at −0.22 C/m². Of that, +0.33 comes from the electrons with the atoms held, and −0.55 from the atoms' shifts.", "A plate's most nearly longitudinal thickness vibration has a coupling k² of up to 0.4%, with the plate's normal along a. Along it, the static permittivity with the cell held is 11.9, and the stiffness against stretching is 124 GPa. A shear thickness vibration's k² is up to 1.5%, with the normal along (x, y, z) = (0.00, 1.00, 0.03). Its motion is along (x, y, z) = (1.00, 0.00, 0.00), with an e of 0.22 C/m² in size and a stiffness at zero field of 30.5 GPa. The static permittivity along that normal is 11.9.", "In a film that its substrate holds in the plane, the transverse coefficient e₃₁,f, which is the charge on its faces for a stretch in the plane, is up to 0.34 C/m² in size, with the film's normal along a. With that normal, e₃₁,f is +0.34 C/m² for a stretch along (x, y, z) = (0.00, 0.99, −0.14), against +0.06 for one across that. Of the +0.34, −0.48 comes from the electrons with the atoms held, and +0.82 from the atoms' shifts. The harvesting figure e₃₁,f²/ε is up to 1.1 GPa, with the normal along a, where the film's relative permittivity is 12.0.", "In size, the largest longitudinal d is 3.6 pC/N, along a. The largest voltage coefficient g of a plate with electrodes on its faces, which is d over the free crystal's permittivity, both along its normal, is 33.4 mV m/N, along a. The largest shear coefficient of any cut is 7.2 pC/N in size, with the field along (x, y, z) = (0.00, 1.00, 0.04), and the shear in a plane that contains the field. The crystal isn't polar, so an equal pressure on all sides gives no polarisation."]}, "run_times": {"this_property": ["r²SCAN DFPT Γ-point phonons, permittivity and Born charges with their ground state (12 atoms, 49 k-points, further k-points of its own for the field's response): 27 s on 16 vCPUs (AMD EPYC).", "r²SCAN single point with Berry-phase polarisation, 5 runs (12 atoms, 5×5×5 k-mesh): 12 to 28 s each on 4 vCPUs (AMD EPYC), summing to 99 s.", "Together these used 14 vCPU-minutes."]}}